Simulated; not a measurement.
{"formula": "RbFeCl4", "space_group": "Pnma", "property": "magnetic ordering temperature, exchange couplings and magnons", "method": {"name": "r²SCAN+U+rVV10 (U = 2.5 eV on Fe) fit to collinear orders' energies, with a classical Monte Carlo", "program": "The DFT code and UppASD 6.0.2", "known_error": "On oxides and fluorides with a U it was mostly too low, and came within a quarter of the measured ordering temperature for 7 of 9 in our first test but only 1 of 11 in a second, where it gave 0.1 to 2 times the measured one, and it was far too high for a ferromagnetic iodide."}, "notes": ["These values belong to the calculated collinear order, which may well not be the real one, and another order would have others.", "The couplings are from the energies of collinear orders, with the relaxed crystal held. 15 runs were made, in cells of up to 48 atoms. The k-meshes have 8 to 16 points.", "The model leaves out anisotropy, which can hold a collinear order against a small gain.", "The Curie–Weiss temperature is much rougher than an ordering temperature, and can have the wrong sign where couplings compete.", "A coupling's neighbours are the number of such pairs that an atom of its first site has, on average.", "With the same couplings, quantum spins S would have mean-field and Curie–Weiss temperatures (S + 1)/S times as large as these classical ones.", "With a U the couplings and magnons may still be too strong. Classical spins order too low, which can hide that in the temperature.", "The remaining notes are on the crystal's structure and ground state.", "In our tests on five chlorides and bromides, the gap in r²SCAN with a U was up to 1.5 eV too narrow.", "r²SCAN+U+rVV10 can choose the wrong magnetic order, or give one to a crystal that really has none."], "caution": "Some of these results are doubtful; see the notes after them.", "structure": {"cell": {"a": 10.958, "b": 7.025, "c": 9.267}, "sites": [["Rb", "4c", 0.1848, 0.25, 0.1882], ["Fe", "4c", 0.0682, 0.25, 0.6886], ["Cl", "4c", 0.2364, 0.25, 0.5585], ["Cl", "4c", 0.4005, 0.25, 0.9421], ["Cl", "8d", 0.0739, -0.0021, 0.8303]], "relaxed_in": "r²SCAN+U+rVV10 (U = 2.5 eV on Fe)", "starting_structure": "a measured one from the Crystallography Open Database"}, "values": {"neel_temperature_K": null, "mean_field_temperature_K": null, "curie_weiss_temperature_K": -37, "model_keeps_the_order": false, "magnon_bandwidth_meV": null, "mean_spins_with_what_they_induce_μB": {"Fe": 5.0}, "chief_couplings": [{"pair": "Fe–Fe", "distance_Å": 5.18, "neighbours": 2, "spins": "opposed", "J_meV": 0.08}, {"pair": "Fe–Fe", "distance_Å": 5.6, "neighbours": 2, "spins": "parallel", "J_meV": 0.23}, {"pair": "Fe–Fe", "distance_Å": 6.92, "neighbours": 2, "spins": "opposed", "J_meV": -0.48}, {"pair": "Fe–Fe", "distance_Å": 7.02, "neighbours": 2, "spins": "parallel", "J_meV": -1.48}, {"pair": "Fe–Fe", "distance_Å": 7.05, "neighbours": 4, "spins": "opposed", "J_meV": -1.55}, {"pair": "Fe–Fe", "distance_Å": 8.98, "neighbours": 4, "spins": "parallel", "J_meV": -0.01}]}, "ground_state": {"method": "r²SCAN+U+rVV10", "program": "dft", "energy_above_hull_meV_per_atom": 0, "magnetic_order": "antiferromagnetic"}, "notes_on_the_results": {"notes": ["They are fitted to E = −Σ J e·e over pairs of unit vectors, so a positive J favours parallel spins. There are 7 couplings, out to 9.1 Å, which take in those of longer bonds. Of the couplings, 1 is too small to tell from none, and taken as none. The fit misses the energies by 0.03 meV per spin, where those energies span 7.0 meV per spin.", "All of one atom's couplings add up to: Fe +4.42 meV. In such a sum each counts as positive where it favours this order. In the model, parallel spins lie 7.0 meV per spin above this order, with the structure held.", "Cooled in UppASD, the model ends in a spiral or canted state, 0.54 meV per spin below this order. That gain is 19.6% of the cooled state's energy. In that state the Fe–Fe pairs at 7.02 Å that are parallel in this order have a mean cosine of −0.31, and the Fe–Fe pairs at 7.05 Å that are opposed in this order have a mean cosine of −0.59.", "In a classical Monte Carlo (UppASD) the cooled state orders at 11 K, against 21 K in mean field. Since that state isn't the collinear order that was calculated, neither of its temperatures is given as a value.", "The remaining notes are on the crystal's structure and ground state.", "An atom of Fe has a shortest bond of 2.20 Å, against 2.04 in the starting structure."]}, "run_times": {"this_property": ["r²SCAN+U+rVV10 single point, 15 runs (spin-polarised): from 13 s (24 atoms, 16 k-points) to 36 s (48 atoms, 8 k-points) on 16 vCPUs (AMD EPYC), summing to 5.2 min.", "UppASD, classical Heisenberg Monte Carlo temperature scan with the model's ground state (4 spins and 32 couplings per cell, supercells of some thousands of spins): 33 s on 16 vCPUs (AMD EPYC).", "Together these used 92 vCPU-minutes."]}}